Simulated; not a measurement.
{"formula": "La2FeAlO6", "space_group": "R-3", "property": "lattice thermal conductivity", "of": {"temperature_K": 300}, "method": {"name": "the phonons' Boltzmann equation with three-phonon, four-phonon and isotope scattering but none by spins, and wave-like tunnelling between branches, on forces from r²SCAN+U", "program": "The DFT code, phono3py 4.13 and FourPhonon 1.3, with our own scripts for the force constants", "known_error": "In our test of r²SCAN near 300 K on 44 crystals that are bonded in three dimensions, it lay typically 13% above single crystals' measured values and 50% above polycrystals', and one in ten was off by a factor of 2. None of those was a metal or a magnet, or held hydrogen."}, "notes": ["The crystal is taken as perfectly ordered, and any mixing of its elements on one kind of site, as in a solid solution, would usually lower the conductivity, and greatly if their masses differ widely.", "The conductivity is a mean over directions, for the perfect lattice as it is at 0 K, whether or not that survives to this temperature.", "The force constants were fitted to the forces in 70 randomly displaced supercells, with Born charges found by perturbation theory with PBEsol+U, on the crystal as relaxed in that, with a U of 3.5 eV on Fe.", "The strongest bonds set the cubic forces' share, which says little of a loosely held atom.", "The carriers' medians are weighted by the heat that each mode carries, and that of the free path needn't be the product of the other two. These medians follow whichever modes still carry the heat, so more scattering can raise them.", "Branches are counted from the lowest at each wavevector.", "The phonons' mesh has 1,215 wavevectors, and a listed mode's share of the heat is that of all its equivalent wavevectors together. The modes nearest Γ also stand for the longer waves that the mesh misses, so their shares, and those of the lowest frequencies, depend on the mesh. The four-phonon rates are sampled at random, so the lifetime and share of a mode that is scattered mostly that way can be far off.", "Tunnelling between branches is in the conductivity, and is left out of the shares of the heat and of the medians.", "The heat capacity and the diffusivity too are the vibrations' alone.", "Wavevectors q are in the reciprocal axes of the conventional cell.", "The remaining notes are on the crystal's structure and ground state.", "In our tests on oxides, the gap in r²SCAN with a U missed measured ones by 0.5 eV on average, and was about as often too wide as too narrow.", "r²SCAN+U can choose the wrong magnetic order, or give one to a crystal that really has none."], "structure": {"cell": {"a": 5.491, "c": 13.294}, "sites": [["La", "6c", 0, 0, 0.2504], ["Fe", "3a", 0, 0, 0], ["Al", "3b", 0, 0, 0.5], ["O", "18f", 0.01, 0.4496, 0.2481]], "relaxed_in": "r²SCAN+U (U = 2.5 eV on Fe)", "starting_structure": "a calculated one, made by putting other elements into a structure from the Materials Project or the Crystallography Open Database and relaxing it with the learned potential PET-OMat"}, "values": {"conductivity_W_per_m_K": 3.6, "conductivity_by_axis_W_per_m_K": {"a": 3.3, "b": 3.3, "c": 4.0}, "isotopically_pure_conductivity_W_per_m_K": 3.6, "conductivity_in_100_nm_grains_W_per_m_K": 3.2, "conductivity_by_axis_within_one_100_nm_grain_W_per_m_K": {"a": 3.0, "b": 3.0, "c": 3.5}, "frequency_below_which_heat_is_carried_in_100_nm_grains_cm-1": {"50%": 118, "90%": 440}, "percent_of_heat_by_the_lowest_three_branches_in_100_nm_grains": 42, "lattice_thermal_diffusivity_mm2_per_s": 1.3, "isochoric_heat_capacity_MJ_per_m3_K": 2.81, "heat_carriers": {"median_free_path_nm": 3.2, "median_speed_km_per_s": 2.6, "median_lifetime_ps": 1.8, "percent_of_heat_capacity_that_carries_half_the_heat": 4.5}, "frequency_below_which_heat_is_carried_cm-1": {"50%": 100, "90%": 426}, "percent_of_heat_by_frequency_cm-1": {"0 to 50": 18, "50 to 100": 32, "100 to 150": 9, "150 to 200": 7, "200 to 250": 8, "250 to 300": 5, "300 to 350": 5, "350 to 400": 4, "400 to 450": 5, "450 to 500": 3, "over 500": 5}, "percent_of_heat_by_branch": {"1": 17, "2": 24, "3": 7, "4": 5, "5": 3, "6": 3, "7 to 30": 41}, "modes_that_carry_the_most_heat": [{"branch": 2, "at": "q = (1/9, 0, 0)", "equivalent_wavevectors": 6, "frequency_cm-1": 30, "speed_km_per_s": 3.9, "lifetime_ps": 17, "percent_of_heat": 3.1}, {"branch": 2, "at": "q = (0, 1/9, 1/5)", "equivalent_wavevectors": 6, "frequency_cm-1": 38, "speed_km_per_s": 3.8, "lifetime_ps": 17, "percent_of_heat": 2.3}, {"branch": 1, "at": "q = (1/9, 0, 0)", "equivalent_wavevectors": 6, "frequency_cm-1": 28, "speed_km_per_s": 4.0, "lifetime_ps": 9.3, "percent_of_heat": 1.8}, {"branch": 3, "at": "q = (0, 0, 1/5)", "equivalent_wavevectors": 2, "frequency_cm-1": 36, "speed_km_per_s": 7.1, "lifetime_ps": 14, "percent_of_heat": 1.7}, {"branch": 2, "at": "q = (1/9, 0, 1/5)", "equivalent_wavevectors": 6, "frequency_cm-1": 36, "speed_km_per_s": 3.7, "lifetime_ps": 11, "percent_of_heat": 1.5}, {"branch": 2, "at": "q = (0, 1/9, 2/5)", "equivalent_wavevectors": 6, "frequency_cm-1": 50, "speed_km_per_s": 3.5, "lifetime_ps": 15, "percent_of_heat": 1.3}, {"branch": 1, "at": "q = (1/9, 0, 1/5)", "equivalent_wavevectors": 6, "frequency_cm-1": 31, "speed_km_per_s": 3.5, "lifetime_ps": 11, "percent_of_heat": 1.2}, {"branch": 1, "at": "q = (1/9, 0, 2/5)", "equivalent_wavevectors": 6, "frequency_cm-1": 43, "speed_km_per_s": 3.4, "lifetime_ps": 12, "percent_of_heat": 1.0}], "heat_capacity_weighted_anharmonic_linewidth_percent_of_frequency": 3.0, "cubic_forces_at_classical_thermal_displacements_percent_of_harmonic": 13, "four_phonon_percent_of_heat_carrying_phonons_scattering": 17, "tunnelling_percent_of_conductivity": 13}, "ground_state": {"method": "r²SCAN+U", "program": "dft", "energy_above_hull_meV_per_atom": 21, "magnetic_order": "antiferromagnetic"}, "notes_on_the_results": {"notes": ["The forces are those of the antiferromagnetic state that was calculated, at 0 K. Its spins then have less symmetry than the crystal, so the fit averages the force constants over their domains, and misses the harmonic forces by 0.7%. Heat that the spins carry is left out, and so is their scattering of phonons. That scattering would lower the lattice's part, above all where the spins are disordered. In our test at 300 K, MnF₂, MnO and MnTe, and NiO and Fe₂O₃ with a U, came out at 0.7 to 1.4 times their measured conductivities, but Cr₂O₃ at 3.4 times.", "The conductivity would be 21% higher without four-phonon scattering, and 2% lower in the relaxation-time approximation.", "Our own correction for the longest sound waves, which phono3py's mesh samples poorly, gives 6% of the conductivity.", "The grains' walls are taken to scatter every phonon. The conductivity in grains includes 0.47 W/(m K) of tunnelling, which was calculated again with the walls' scattering added to the modes' widths. The values by axis within one grain include tunnelling.", "Tunnelling isn't calculated again for the mean values without four-phonon scattering and with one isotope of each element, but is held at 0.47 W/(m K).", "By the fitted force constants, the lowest optical mode at Γ is 41 cm⁻¹, with 87% of its kinetic energy on O and 13% on La; and the lowest mode of the waves that double the cell, at q = (0, 1/2, 1), is 67 cm⁻¹, with 70% of its kinetic energy on La and 30% on O. A mode can be low because its atoms are heavy, so these shares needn't show which atom is held most loosely.", "A separate calculation of its harmonic spectrum, by frozen waves, found no imaginary mode at its own wavevectors."]}, "run_times": {"this_property": ["Drawing of randomly displaced supercells: 2 s on 4 vCPUs (Intel Xeon).", "r²SCAN+U single point, 74 runs (spin-polarised): from 14 s (60 atoms, 2×2×2 k-mesh) to 71 s (100 atoms, 2×2×2 k-mesh) on 16 vCPUs (AMD EPYC), summing to 36 min.", "PBEsol+U single point (20 atoms, 36 k-points, spin-polarised): 11 s on 4 vCPUs (AMD EPYC).", "PBEsol+U single point (20 atoms, 180 k-points, spin-polarised): 16 s on 16 vCPUs (AMD EPYC).", "PBEsol+U relaxation (20 atoms, 36 k-points, spin-polarised, 5 steps): 11 s on 16 vCPUs (AMD EPYC).", "PBEsol+U single point with band energies, 2 runs (20 atoms, 180 k-points, spin-polarised): 16 s (bands at 33 k-points) and 37 s (bands at 155 k-points) on 16 vCPUs (AMD EPYC).", "PBEsol+U DFPT permittivity and Born charges with their ground state (20 atoms, 64 k-points, further k-points of its own for the field's response, spin-polarised): 42 s on 16 vCPUs (AMD EPYC).", "phono3py and FourPhonon, phonon Boltzmann transport with three-phonon scattering and randomly sampled four-phonon processes, after a fit of force constants to given forces (10 atoms, 1,215 three-phonon q-points): 4.9 min on 16 vCPUs (AMD EPYC).", "Together these used 11 vCPU-hours."]}}